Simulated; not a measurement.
{"formula": "AuAsO4", "space_group": "C2/c", "property": "point defect", "of": {"defect": "F on O's site", "site": ["O", "8f", 0.0212, 0.2291, 0.0743]}, "method": {"name": "r²SCAN supercell at one k-point, searched from several starting structures in PBEsol, corrected for its size, and set against HSE06's band edges", "program": "VASP 6.6.1, with our DFT code for the band edges and the permittivity, and pydefect 0.10.1 for the correction", "known_error": "Twenty donors' levels were 0.15 eV from measured ones on average, but the seven deeper than 0.1 eV were 0.4 off and the worst 1.4; formation energies were 0.5 eV off for Schottky and Frenkel pairs, nearly all in halides, and a like calculation of neutral oxygen vacancies was 0.8 eV off."}, "notes": ["Charges from +1 to −1 were calculated, in a supercell of 48 atoms whose images lie 9.8 Å apart. There, at one mean-value k-point, away from Γ, VASP relaxed eleven defect structures with PBEsol, and then, with r²SCAN, the best at each charge that the defect held. A relaxation stops, often at its first step in the second functional, once it is predicted to gain under 4 meV more in the first or 8 meV in the second, and that gain is counted. One that runs out of steps may have up to 50 meV left. The size correction (after Kumagai and Oba) uses a static permittivity of 5.1 to 6.9 by axis. Of two sites it is on the one that is lowest at a charge of +1, by 0.16 eV in PBEsol. Its other charges were started only there, and on another site its levels may differ.", "The remaining notes are on the crystal's structure and ground state.", "In our tests on compounds of Rh, Ir, Pd, Pt or Au with oxygen or a halogen, the gap in r²SCAN was typically 30 to 50% narrower than HSE06's, which may itself be too wide."], "caution": "Some of these results are doubtful; see the notes after them.", "values": {"host_band_gap_eV": 3.72, "stable_charges": [1, 0, -1], "transition_levels": [{"charges": "+1/0", "above_valence_band_eV": 1.92, "below_conduction_band_eV": 1.8}, {"charges": "0/-1", "above_valence_band_eV": 2.76, "below_conduction_band_eV": 0.96}], "formation_energy_with_fermi_level_at_valence_band_top_eV": {"+1": -0.37, "0": 1.55, "-1": 4.31}, "formation_energy_with_fermi_level_in_mid_gap_eV": 1.49, "growth_for_these_energies": {"chemical_potentials_from_elements_at_0_K_eV": {"F": -2.16, "O": -0.42}, "in_equilibrium_with": ["elemental Au", "solid As₂O₅ from the Materials Project", "solid AsO₂F from our own calculations"]}, "unpaired_electrons": {"+1": 0, "0": 1, "-1": 0}, "capture_of_a_carrier": {"charge_before": 0, "captures": "hole", "zero_phonon_line_eV": 1.92, "relaxation_energy_eV": 0.93, "mean_phonon_energy_meV": 52, "huang_rhys_factor": 17.9, "classical_barrier_to_nonradiative_capture_eV": 0.26, "emission_peak_if_radiative_eV": 0.99, "emission_width_at_300_K_eV": 0.59}}, "structure": {"cell": {"a": 8.031, "b": 5.879, "c": 7.849, "beta": 96.33}, "sites": [["Au", "4c", 0.25, 0.25, 0], ["As", "4e", 0, 0.0658, 0.25], ["O", "8f", 0.0212, 0.2291, 0.0743], ["O", "8f", 0.1808, 0.0861, 0.7826]], "relaxed_in": "r²SCAN", "starting_structure": "a calculated one from the Materials Project"}, "ground_state": {"method": "r²SCAN", "program": "our DFT code", "energy_above_hull_meV_per_atom": 0, "magnetic_order": "none"}, "notes_on_the_results": {"notes": ["Aligned by the mean electrostatic potential, HSE06's valence-band top lies 0.89 eV below r²SCAN's, and its conduction-band bottom 0.52 eV above r²SCAN's, whose gap is 2.31 eV with the supercell's settings. These values leave out spin–orbit coupling, which widens the ground state's gap by 0.02 eV. Unless it is said below, a deep level stays put while those edges move, so its depth changes by that edge's shift.", "At a charge of +1, it has 1 As at 1.86 Å and 1 Au at 2.09 Å, where O had 1 As at 1.70 Å and 1 Au at 1.99 Å. At a charge of 0, with one unpaired electron and 58% of the atoms' spin on one Au, it has 1 As at 1.74 Å, where O had 1 As at 1.70 Å and 1 Au at 1.99 Å (of which 1 Au is now 2.46 Å away), and lies 0.4 Å off the site. At a charge of −1, it has 1 As at 1.82 Å, where O had 1 As at 1.70 Å and 1 Au at 1.99 Å (of which 1 Au is now 2.92 Å away), and lies 1.1 Å off the site.", "By these energies the crystal can't form from O₂ at 1000 K and 1 bar (−1.10 eV for O), so the growth that needs the least of that gas is taken, whether or not it is the best.", "At a charge of 0 the defect can capture a hole from the valence-band top, which frees 1.92 eV. The atoms then move, by 3.2 amu^½ Å in mass-weighted distance, and give 0.93 eV to phonons, so the emission peaks at 0.99 eV. Of that relaxation, 0.16 eV is the correction for the cell's size, mostly for the ions' polarisation beyond it. The motion and its forces are only those within the cell. By the forces that set off that motion, the phonons' mean energy is 52 meV, and so the Huang–Rhys factor is 18. That makes the band 0.52 eV wide at half its height in the cold, and 0.59 eV at 300 K. The two states' parabolas cross 0.26 eV up, which is the classical barrier to capture without light. Any error in HSE06's gap passes into these energies. Stiff modes rule the phonons' mean energy, so the Huang–Rhys factor is a lower bound. In our tests in GaN, this method's emission peaks were 0.15 to 0.9 eV too low.", "With the Fermi level less than 0.37 eV above the valence-band top its energy is below zero, so it would form until it had pushed the Fermi level back.", "Only the nearest neighbours are listed, so longer bonds may be left out. HSE06 often makes so wide a gap too narrow, by a few tenths of an eV or, in the widest, by over 2 eV, so levels may lie further from one edge or both than is given, and one just inside the true gap may be missed. The edges' error also passes into the formation energies of charged states, and of those with a shallow or localised carrier."]}, "run_times": {"this_property": ["Our DFT code, r²SCAN single point (12 atoms, 48 k-points): 9 s on 4 vCPUs (AMD EPYC).", "Our DFT code, HSE06 single point with band energies (12 atoms, 48 k-points, bands at 3 k-points): 54 s on 16 vCPUs (AMD EPYC).", "Our DFT code, r²SCAN single point with band energies (12 atoms, 108 k-points, bands at 4 k-points): 12 s on 4 vCPUs (AMD EPYC).", "Our DFT code, r²SCAN DFPT Γ-point phonons, permittivity and Born charges with their ground state (12 atoms, 96 k-points, further k-points of its own for the field's response): 31 s on 16 vCPUs (AMD EPYC).", "pydefect, finite-size charge corrections, 12 runs: 2 to 3 s each on 4 vCPUs, summing to 27 s.", "Its runs, timed or not, include those on the perfect crystal, and any on an element, but not those behind its hull of competing phases."]}}